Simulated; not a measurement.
{"formula": "CdMoTeO6", "space_group": "P-42_1m", "property": "the gap and the moments in a hybrid functional", "method": {"name": "a hybrid functional, starting from the crystal as relaxed in r²SCAN+rVV10", "program": "dft", "settings": {"hybrid": "r2SCAN0"}, "run_in": "r²SCAN0", "as_run": ["The DFT code calculated the crystal as relaxed in r²SCAN+rVV10, with no atom moved, in r²SCAN0, which has 25% exact exchange at every range, with the rest of exchange and correlation from r²SCAN."], "in_general": "Bands and any moments are made self-consistent in the hybrid from the ground state's magnetic order, with atoms held and without spin–orbit coupling. The less a crystal screens, the more exact exchange it needs. In our tests against 125 nonmagnetic solids' measured gaps, HSE06 was mostly nearer where PBE0 gave under 5 eV, which averaged 0.5 too wide. PBE0 was nearer above. Beyond 6.5 eV both fell short. The DFT code gives the levels and the moments, and our own scripts find the band edges among them."}, "notes": ["The DFT code calculated the crystal as relaxed in r²SCAN+rVV10, with no atom moved, in r²SCAN0, which has 25% exact exchange at every range, with the rest of exchange and correlation from r²SCAN."], "values": {"band_gap_by_r²SCAN0_in_eV": 5.27}, "structure": {"cell": {"a": 5.261, "c": 8.991}, "sites": [["Cd", "2a", 0, 0, 0], ["Mo", "2c", 0, 0.5, 0.3155], ["Te", "2c", 0, 0.5, 0.7383], ["O", "4e", 0.1821, 0.6821, 0.4321], ["O", "4e", 0.2823, 0.7823, 0.7869], ["O", "4e", 0.306, 0.806, 0.1258]], "relaxed_in": "r²SCAN+rVV10", "starting_structure": "a measured one from the Crystallography Open Database"}, "notes_on_the_results": {"notes": ["Band gap (r²SCAN0): 5.27 eV, indirect, from A to a point near k = (0.46, 0, 0.5). The least direct gap is 5.36 eV, at a point near k = (0.46, 0, 0.5). r²SCAN+rVV10's own gap is 3.46 eV, from a point near k = (0.21, 0, 0.5) to a point near k = (0.46, 0, 0.5), and its least direct gap is 3.54 eV. Here k is in the reciprocal axes of the conventional cell."]}, "run_times": {"this_calculation": ["r²SCAN0 single point with band energies (18 atoms, 32 k-points, bands at 3 k-points): 86 s on 16 vCPUs (Intel Xeon)."]}}